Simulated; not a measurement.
{"formula": "Th(NO3)2(OH)2·2H2O", "space_group": "C2/c", "property": "spin–orbit splittings at the band edges", "method": {"name": "r²SCAN with spin–orbit coupling", "program": "dft", "known_error": "In our tests on 11 semiconductors with no atom heavier than tellurium, r²SCAN's split-off energies were typically 5% under the measured ones (in Carrier and Wei, arXiv:cond-mat/0403409), while its gaps are usually too narrow, and its spin splittings have had only one test against measurement (Sakano et al., arXiv:1205.3005)."}, "notes": ["The bands, and so the gap, were made self-consistent with spin–orbit coupling, with no atom moved.", "The crystal has an inversion, which with time reversal keeps every level twofold, so no band's spins are split.", "Coordinates of k are in the reciprocal axes of the conventional cell.", "The remaining notes are on the crystal's structure and ground state.", "The gap in r²SCAN+rVV10 is typically 20 to 30% too narrow, by our tests."], "structure": {"cell": {"a": 13.935, "b": 9.021, "c": 5.808, "beta": 102.33}, "sites": [["Th", "4e", 0, 0.1494, 0.25], ["N", "8f", 0.1689, 0.3697, 0.159], ["H", "8f", 0.0799, 0.3903, 0.6239], ["H", "8f", 0.1496, 0.0636, 0.9675], ["H", "8f", 0.1642, 0.274, 0.6594], ["O", "8f", 0.0784, 0.4013, 0.1364], ["O", "8f", 0.0862, 0.032, 0.9929], ["O", "8f", 0.0927, 0.2839, 0.6224], ["O", "8f", 0.1973, 0.247, 0.2516], ["O", "8f", 0.2245, 0.4569, 0.0914]], "relaxed_in": "r²SCAN+rVV10", "starting_structure": "a measured one from the Crystallography Open Database"}, "values": {"r²SCAN_gap_without_the_coupling_eV": 4.15, "r²SCAN_gap_with_the_coupling_eV": 4.14, "valence_top_at": "zone-boundary point k = (0.5, 0.5, 0)", "conduction_bottom_at": "zone-boundary point k = (1, 0, 0)", "valence_spin_splitting_meV": 0, "valence_spin_splitting_coefficient_α_eV_Å": 0, "conduction_spin_splitting_meV": 0, "conduction_spin_splitting_coefficient_α_eV_Å": 0}, "ground_state": {"method": "r²SCAN+rVV10", "program": "dft", "energy_above_hull_meV_per_atom": 0, "magnetic_order": "none"}, "notes_on_the_results": {"notes": ["Without the coupling, neither edge is a threefold level that lies clear of the other bands, so no split-off energy is given."]}, "run_times": {"this_property": ["r²SCAN single point (38 atoms, 32 k-points): 16 s on 4 vCPUs (AMD EPYC).", "r²SCAN single point (38 atoms, 112 k-points): 15 s on 16 vCPUs (AMD EPYC).", "r²SCAN single point with band energies, 3 runs (38 atoms, 32 k-points): from 8 s (bands at 15 k-points) to 16 s (bands at 78 k-points) on 16 vCPUs (AMD EPYC), summing to 38 s.", "r²SCAN+SOC single point with band energies (38 atoms, 32 k-points, with a search for the band edges over many further k-points): 25 s on 16 vCPUs (AMD EPYC).", "Together these used 22 vCPU-minutes."]}}